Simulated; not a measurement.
{"formula": "SrLaCuSe3", "space_group": "Cmcm", "property": "surface energy and band edges", "of": {"face": "(0 0 1)", "termination": "half a plane of SrCuSe, with Se at 1.91 Å beneath it as cut"}, "method": {"name": "r²SCAN+rVV10 on a slab, with HSE06 for the band edges that are marked so", "program": "dft", "known_error": "In our tests on ten faces, ionisation energies were on average 0.4 eV off in HSE06 and 0.8 in r²SCAN, and up to 1.1 and 1.7 too low (MgO), and seven faces' affinities 0.3 and 0.4 eV off on average, and up to 0.9 and 1.2; the surface energy is untested."}, "notes": ["The band edges are the crystal's own, and leave out the face's states in the gap.", "The cut leaves half of one plane on each side, and a face that ends in a whole plane can have very different values.", "The cut breaks 7.1 Sr–Se (3.17 Å), 3.6 Cu–Se (2.45 Å) and 3.6 La–Se (2.97 Å) bonds per nm², besides 3.6 Sr–Se (3.93 Å) contacts, for the two new faces together.", "The slab is bare and stoichiometric. A learned potential (PET-OMat) chose its cut and starting positions, from which r²SCAN+rVV10 relaxed it, with its middle held. A reconstruction may have been missed.", "The remaining notes are on the crystal's structure and ground state.", "r²SCAN+rVV10 puts Cu's and Ag's filled d levels too high, so such a compound's gap is typically 0.6 to 1.1 eV too narrow, and can close."], "caution": "The crystal's structure or ground state is in some doubt; see the notes after the results.", "structure": {"cell": {"a": 4.183, "b": 13.425, "c": 11.145}, "sites": [["Sr", "4c", 0, 0.2503, 0.25], ["La", "4a", 0, 0, 0], ["Cu", "4c", 0, 0.5297, 0.25], ["Se", "4c", 0, 0.9225, 0.25], ["Se", "8f", 0, 0.3558, 0.5788]], "relaxed_in": "r²SCAN+rVV10", "starting_structure": "a calculated one from the Open Quantum Materials Database", "slab": {"atoms": 48, "thickness_A": 22.3, "surface_cell": {"a": 4.18, "b": 13.43, "gamma": 90.0}}}, "values": {"surface_energy_J_per_m2": 0.74, "ionisation_energy_eV": 5.19, "electron_affinity_eV": 3.68, "ionisation_energy_hse06_eV": 5.61, "electron_affinity_hse06_eV": 3.6, "gap_at_face_eV": 0.99, "filled_surface_states_above_valence_top_eV": 0.52, "tensile_surface_stress_averaged_over_directions_N_per_m": -0.1, "outer_atoms_move_out_from_slab_middle_A": {"Cu": -0.35, "Sr": -0.83, "Se": 0.08}}, "ground_state": {"method": "r²SCAN+rVV10", "program": "dft", "energy_above_hull_meV_per_atom": 21, "magnetic_order": "none"}, "notes_on_the_results": {"notes": ["The remaining notes are on the crystal's structure and ground state.", "The crystal lies 21 meV per atom above another structure of this formula, one built by analogy with a form of SrLaCuS₃, in space group Pnma."]}, "run_times": {"this_property": ["The learned potential PET-OMat, first guess at the structure, which DFT may not use (12 atoms): 13 s on 4 vCPUs (AMD EPYC).", "The learned potential PET-OMat, screening and relaxations of candidate slabs, 3 runs (at most 128 atoms): from 35 s (1 face) to 6.4 min (14 faces) on 16 vCPUs (AMD EPYC), summing to 7.8 min.", "r²SCAN+rVV10 relaxation in a fixed cell, 6 runs (cell with vacuum): from 27 s (24 atoms, 8 k-points, 5 steps) to 77 s (48 atoms, 4 k-points, 5 steps) on 16 vCPUs (Intel Xeon), summing to 5.2 min.", "r²SCAN+rVV10 single point, 5 runs (cell with vacuum): from 18 s (48 atoms, 4 k-points) to 62 s (72 atoms, 6 k-points) on 16 vCPUs (Intel Xeon), summing to 3.2 min.", "r²SCAN+rVV10 single point, 7 runs: from 25 s (12 atoms, 40 k-points) to 89 s (24 atoms, 10 k-points, cell with vacuum) on 4 vCPUs (Intel Xeon), summing to 5.7 min.", "r²SCAN+rVV10 single point with band energies, 3 runs (cell with vacuum): from 62 s (36 atoms, 10 k-points, bands at 21 k-points) to 3.1 min (72 atoms, 6 k-points, bands at 12 k-points) on 16 vCPUs (Intel Xeon), summing to 6.8 min.", "r²SCAN+rVV10 single point with band energies, 2 runs (12 atoms, bands at 1 k-point): 22 s (24 k-points) and 24 s (48 k-points) on 4 vCPUs (Intel Xeon).", "HSE06 single point with band energies (12 atoms, 48 k-points, bands at 1 k-point): 34 s on 16 vCPUs (AMD EPYC).", "HSE06 single point, 3 runs (cell with vacuum): from 58 s (24 atoms, 3 k-points) to 5.2 min (48 atoms, 4 k-points) on 16 vCPUs (Intel Xeon), summing to 7.5 min.", "Together these used 8.7 vCPU-hours.", "These runs were for 3 cuts of its faces together."]}}